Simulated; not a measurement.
{"step": "SiO* → O* + Si*", "face": "Ir(211)", "about": "Part of a survey of atoms and small clusters of C, B, Si and P, some with N or O, which a precursor or co-reactant might leave in the thermal atomic layer deposition of Ir on itself. The slab was cut from the crystal at rev-vdW-DF2's lattice (a = 3.859 Å), and is 8.5 Å thick, with its lowest 50% of atoms held. It has (111) terraces three atoms wide, between (100) steps. In rev-vdW-DF2's tests of this slab with Cl, CO and an adatom, a finer k-mesh than the energies' moved an energy of adsorption by up to 0.008 eV (0.4%), a wider cell (where the site was the same) by 0.009 eV (0.5%), and more held layers by 0.02 eV (1.2%), where the percentages are of those energies' mean size.", "method": "Plane-wave PAW DFT in our DFT code. rev-vdW-DF2 made the structures and vibrations, from starts that learned potentials proposed, and r²SCAN+rVV10, optB88-vdW and RPBE are single points on those structures. optB88-vdW is close kin to rev-vdW-DF2, so their agreement shows little, and RPBE has no dispersion, so it binds large fragments too weakly. A star marks what is adsorbed. Each fragment is alone in its cell on a clean face, where a film that grows is crowded and rough. Energies are electronic, with no zero-point energy unless they say so. The slab is Ir72, with its lowest 36 atoms held, in a cell of 1.09 nm² by 22.5 Å, with a dipole correction. Its k-mesh is 2×2 shifted for structures and 3×3 shifted for energies, which are extrapolated from a Gaussian smearing of 0.2 eV. Each energy had a search for lower electronic states. rev-vdW-DF2's also tested for a magnet, and the other methods have spin only where it found one. Wavenumbers are with the slab held still, so by the reduced mass the stretch of a bond to one of its atoms is too low, by up to about half where that atom is much the lighter. Reactants and products are each at their lowest found, and apart, from runs that aren't among those timed here. Free molecules and solids were relaxed in rev-vdW-DF2 too, in cells and meshes of their own, and each method has one cutoff for them and the slab. Atoms count as bonded within 1.22 times the sum of their covalent radii plus 0.1 Å, and hollows of different stacking aren't told apart.", "search": "The learned potential PET-MAD began 18 scans and 40 guesses with the bonds half made, and refined the lowest, which it also tried at 24 other places. Another learned potential climbed from 32 copies of the lowest tops. DFT tried 2 of the lowest paths, and a lower one may exist. Moves between sites and conformers are taken to be faster than the step. One calculator jumped between all these structures, which is the likely cause of any warning on its trajectory's energy.", "known_errors": ["Against 15 barriers of small molecules on Ru, Rh, Ir and NiAl, derived from measurements (three are those of functionals that match molecular beams, one of them RPBE), the mean absolute error was 0.41 eV (46% of the mean size) in rev-vdW-DF2, 0.50 (55%) in r²SCAN+rVV10, 0.35 (39%) in optB88-vdW and 0.16 (18%) in RPBE. On average rev-vdW-DF2 put the 7 from the gas 0.56 eV (77%) too low, the 5 splittings on the surface 0.29 eV (31%) too low and the 3 recombinations 0.28 eV (22%) too high. In rev-vdW-DF2, 29 differences between them of over 0.2 eV (0.87 on average) were 58% off, and 86% had the right sign. So rev-vdW-DF2 missed our pass mark (0.2 eV and 25%, with differences under 50% off and 85% right in sign). RPBE met it. Trends between faces are barely tested. No measured case had a halogen, a precursor or a large ligand, or was on Mo or a silicide.", "No measured case had B, Si, P, a bare cluster or a C–C scission, and the error in an energy of formation grows with each atom.", "A random 162 steps were searched again on PET-MAD alone, about three times as hard and from another seed. In rev-vdW-DF2 its top was over 0.1 eV lower (about 14% of a typical barrier) in 24, and that much higher in 11. Only 10 of the lower ones were converged saddles that lead to the products, and those were at most 0.5 eV lower.", "As a test of the program alone, VASP made r²SCAN+rVV10 single points on the same structures for 1099 steps of smaller fragments without spin. Its barriers differed from our DFT code's by a mean 0.004 eV (0.6% of their mean size), and by at most 0.03."], "outcome": "The top is a saddle that was converged on DFT's forces, with a negative curvature along its mode. DFT relaxations from its two sides gave the structures before and after it. Those could stop at 0.05 eV/Å, so either may be a shelf and no true minimum.", "top_above_the_reactants_eV": {"rev-vdW-DF2": 1.29, "r²SCAN+rVV10": 1.52, "optB88-vdW": 1.27, "RPBE": 1.33, "range": "0.25 eV, 18% of their mean size (0.25 eV without RPBE)"}, "top_above_the_free_molecule_eV": {"rev-vdW-DF2": -2.69, "r²SCAN+rVV10": -3.19, "optB88-vdW": -2.5, "RPBE": -2.0, "range": "1.19 eV, 46% of their mean size (0.69 eV without RPBE)", "signs": "agree"}, "reaction_energy_eV": {"rev-vdW-DF2": 0.0, "r²SCAN+rVV10": 0.06, "optB88-vdW": 0.04, "RPBE": -0.02, "range": "0.08 eV, of values near zero (0.06 eV without RPBE)", "signs": "too near zero to tell"}, "rates": {"about": "By transition-state theory, at kT/h over the highest in free energy of the top and the two sides, with no tunnelling, diffusion or count of equivalent paths. Where two fragments meet, a constant is per site, and is to be multiplied by both coverages. The adsorbate's atoms vibrate harmonically on a rigid slab, with imaginary modes and those under 50 cm⁻¹ raised to that, which understates the entropy of what is loosely bound.", "°C": [200, 300, 400], "forward": {"rev-vdW-DF2_zero_point_change_to_the_top_eV": -0.03, "rev-vdW-DF2_prefactor_over_the_top_at_300_°C_per_s": "6.7e+12", "log10_rate_constant_per_s": {"rev-vdW-DF2": [-0.6, 1.8, 3.5], "r²SCAN+rVV10": [-3.0, -0.2, 1.7], "optB88-vdW": [-0.4, 1.9, 3.6], "RPBE": [-1.1, 1.4, 3.1], "range": [2.6, 2.1, 1.9], "range_without_RPBE": [2.6, 2.1, 1.9]}}, "backward": {"rev-vdW-DF2_zero_point_change_to_the_top_eV": -0.02, "rev-vdW-DF2_prefactor_over_the_top_at_300_°C_per_s": "5.9e+12", "log10_rate_constant_per_s": {"rev-vdW-DF2": [-0.7, 1.7, 3.3], "r²SCAN+rVV10": [-2.6, 0.1, 2.0], "optB88-vdW": [-0.1, 2.1, 3.7], "RPBE": [-1.4, 1.1, 2.8], "range": [2.5, 2.0, 1.7], "range_without_RPBE": [2.5, 2.0, 1.7]}}, "from_the_gas": {"about": "Of an ideal gas that is trapped at every collision, and then either leaves or takes this step, on 15 sites a nm².", "collisions_per_site_and_s_at_10_Pa": [12000.0, 11000.0, 10000.0], "log10_chance_per_collision": {"rev-vdW-DF2": [0.0, 0.0, 0.0], "r²SCAN+rVV10": [0.0, 0.0, 0.0], "optB88-vdW": [0.0, 0.0, 0.0], "RPBE": [0.0, 0.0, 0.0], "range": [0.0, 0.0, 0.0], "range_without_RPBE": [0.0, 0.0, 0.0]}}}, "in_rev-vdW-DF2": {"apart": {"SiO*": "O to 1 Ir; Si to 5 Ir", "O*": "O to 2 Ir", "Si*": "Si to 5 Ir"}, "along_the_path": {"before": {"eV_against_the_top_on_the_structures_mesh": -0.97, "parting_O1–Si2_Å": 1.67, "bonded": "O to 2 Ir; Si to 5 Ir"}, "top": {"eV_against_the_top_on_the_structures_mesh": 0.0, "parting_O1–Si2_Å": 2.8, "bonded": "O to 2 Ir; Si to 3 Ir"}, "after": {"eV_against_the_top_on_the_structures_mesh": -0.28, "parting_O1–Si2_Å": 3.34, "bonded": "O to 3 Ir; Si to 5 Ir"}}, "at_the_top": {"bonds_to_the_slab_Å": {"O1–Ir(s)": [1.94, 1.94], "Si2–Ir(s)": [2.36, 2.44, 2.44]}, "bader_charge_e": 0.15, "bader_charges_e": {"O1": -0.77, "Si2": 0.92}, "work_function_eV": {"clean": 5.53, "with_it": 5.61}, "d_band_centre_of_the_bonded_atoms_when_clean_eV": -2.1, "largest_move_of_a_slab_atom_Å": 0.13, "wavenumbers_cm-1": "39 156 204 319 372 536", "structure_Å": "O1 0.00 0.00 1.46; Si2 1.70 2.08 0.67; Ir(s) -1.07 0.91 0.12; Ir(s) 1.10 -0.87 0.12; Ir(s) 0.41 2.71 -1.30; Ir(s) 2.57 0.94 -1.30; Ir(s) 2.94 3.60 -0.64"}}, "notes": ["No barrier was sought between the gas and its adsorbed state."], "doubts": ["Some of these results are doubtful; see the notes after them."], "notes_on_the_results": {"doubts": ["On a rigid slab the saddle has no imaginary mode, so its lowest one is left out of the rates."]}, "run_times": ["a search for a fragment's poses with the learned potential PET-MAD (74 atoms): 131 s on 16 vCPUs (AMD EPYC).", "a search for a step's saddles with the learned potential PET-MAD (74 atoms): 480 s on 16 vCPUs (AMD EPYC).", "rev-vdW-DF2 search for a saddle and its ends in our DFT code, with the learned potential PET-MAD choosing the steps (74 atoms): 609 s on 16 vCPUs (AMD EPYC).", "rev-vdW-DF2 relaxation of a slab in our DFT code (72 atoms): 37 s on 16 vCPUs (AMD EPYC).", "rev-vdW-DF2 single point on a slab in our DFT code, with a search for lower electronic states, 3 runs (72 to 74 atoms): 26 to 405 s each on 16 vCPUs (AMD EPYC, Intel Xeon).", "r²SCAN+rVV10 single point on a slab in our DFT code, with a search for lower electronic states, 2 runs (72 to 74 atoms): 165 to 200 s each on 16 vCPUs (AMD EPYC).", "optB88-vdW single point on a slab in our DFT code, with a search for lower electronic states, 2 runs (72 to 74 atoms): 40 to 68 s each on 16 vCPUs (AMD EPYC).", "RPBE single point on a slab in our DFT code, with a search for lower electronic states, 2 runs (72 to 74 atoms): 42 to 47 s each on 16 vCPUs (AMD EPYC).", "searches for saddles and their ends with a learned potential, and not DFT (74 atoms): 27 s on one shared H100.", "rev-vdW-DF2 force constants of an adsorbate by finite differences in our DFT code (74 atoms): 203 s on 16 vCPUs (AMD EPYC)."]}